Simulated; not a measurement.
{"formula": "KTl3V2Cl9", "space_group": "C2/m", "property": "band gap", "method": {"name": "HSE06, without phonons or spin–orbit coupling, but for the values that name the coupling", "program": "dft", "known_error": "In our tests on 44 magnetic insulators of 3d metals, HSE06 missed the measured gap, mostly an edge of absorption, by 0.7 eV on average, and was usually too wide."}, "notes": ["Whether the gap is direct is judged in the zone of the magnetic cell, which is twice as large as the crystal's primitive cell and folds its bands.", "HSE06 can hold up moments and open a false gap in a compound that is really a metal, as many with one d electron or a mixed valence are.", "That is with the moments along c, and is only an estimate, since a magnet's band edges may be other states in the two methods.", "The remaining notes are on the crystal's structure and ground state.", "r²SCAN+U+rVV10 can choose the wrong magnetic order, or give one to a crystal that really has none.", "With a U, an order of the d orbitals can distort a crystal far more than it really does."], "caution": "The crystal's structure or ground state is in some doubt; see the notes after the results.", "structure": {"cell": {"a": 12.034, "b": 7.023, "c": 9.85, "beta": 90.72}, "sites": [["K", "2a", 0, 0, 0], ["Tl", "2c", 0, 0, 0.5], ["Tl", "4i", 0.324, 0, 0.7676], ["V", "4i", 0.335, 0, 0.3486], ["Cl", "2d", 0, 0.5, 0.5], ["Cl", "4f", 0.25, 0.25, 0.5], ["Cl", "4i", 0.1686, 0, 0.2224], ["Cl", "8j", 0.0875, 0.2544, 0.7834]], "relaxed_in": "r²SCAN+U+rVV10 (U = 1 eV on V)", "starting_structure": "a calculated one from the Alexandria database"}, "values": {"band_gap_eV": 0.34, "gap_type": "indirect", "least_direct_gap_eV": 0.38, "band_gap_with_spin_orbit_eV": 0.34, "sizes_of_the_largest_moments_within_atomic_spheres_μB": {"V": 2.08}}, "ground_state": {"method": "r²SCAN+U+rVV10", "program": "dft", "energy_above_hull_meV_per_atom": 60, "band_gap_eV": 0.16, "band_gap_with_spin_orbit_eV": 0.16, "magnetic_order": "antiferromagnetic"}, "notes_on_the_results": {"notes": ["Spin–orbit coupling doesn't change the gap in r²SCAN+U+rVV10 on this structure, and so is taken not to change HSE06's.", "The coupling changes the ground state's gap by at most a third, and on average narrows its direct gaps by under a third of the least one, so the bands are taken not to be inverted by it.", "The remaining notes are on the crystal's structure and ground state.", "The crystal's relaxation began in space group P-3m1 with 15 atoms in the primitive cell, and didn't keep that symmetry.", "The ground state's band edges weren't searched for again with spin–orbit coupling, so its gap with that may be too wide."]}, "run_times": {"this_property": ["HSE06 single point with band energies, 3 runs (30 atoms, 10 k-points, spin-polarised): from 79 s to 3.0 min (both of those: bands at 6 k-points) on 32 vCPUs (Intel Xeon), summing to 6.0 min.", "PBEsol+U single point, 2 runs (30 atoms, 6 k-points, spin-polarised): 27 to 38 s each on 4 vCPUs (Intel Xeon).", "PBEsol+U search for the lowest filling of the orbitals (30 atoms, 6 k-points, spin-polarised, light settings): 17 min on 4 vCPUs (Intel Xeon).", "Together these used 4.4 vCPU-hours."]}}